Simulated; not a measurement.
{"series": "Hf(CH3)2Cp2* → Hf(CH2)(CH3)Cp2* + H* (Cp is cyclopentadienyl, C5H5), on the clean faces of conductors", "what_changes": "the face", "about": "These values are gathered from the members' own records, and the series may have further members that aren't given here. A pair of members is compared in the methods that have both. The methods disagree on it if two put it in opposite orders, each by more than any stated margin, and it's otherwise too close to tell if one is within that margin. Signs are counted likewise. A percentage is null where the mean size is within the margin. Agreement between methods doesn't show that they're right.", "quantities": [{"quantity": "the reaction's energy, in eV", "methods_and_checks": ["Plane-wave PAW DFT. rev-vdW-DF2 made the structures and vibrations, from starts that learned potentials proposed, and r²SCAN+rVV10, optB88-vdW and RPBE are single points on those structures. optB88-vdW is close kin to rev-vdW-DF2, so their agreement shows little, and RPBE has no dispersion, so it binds large fragments too weakly. A star marks what is adsorbed. Each fragment is alone in its cell on a clean face, where a film that grows is crowded and rough. Energies are electronic, with no zero-point energy unless they say so. Against 9 binding energies of H, O and small molecules on Ru, Rh and Ir, derived from measurements, the mean absolute error was 0.33 eV (29% of the mean size) in rev-vdW-DF2, 0.49 (43%) in r²SCAN+rVV10, 0.33 (29%) in optB88-vdW and 0.29 (25%) in RPBE. In rev-vdW-DF2, all of them were too strong. RPBE's error is mostly that of NH₃ and two alkanes, which it binds too weakly or not at all. In rev-vdW-DF2, 7 differences between them of over 0.2 eV (0.61 on average) were 25% off, and 100% had the right sign. So rev-vdW-DF2 missed our pass mark (0.2 eV and 25%, with differences under 50% off and 85% right in sign). Trends between faces are barely tested. No measured case had a halogen, a precursor or a large ligand, or was on Mo or a compound. In all 26 whole reactions that were checked against tabulated enthalpies (of metal halides, carbonyls and RuO₄), all four methods put the way from the gaseous precursor to the film too far uphill, by a mean 1.6 to 1.9 eV a molecule (47% to 57% of the mean size). Their spread doesn't show this error, and how it's shared among the steps is unknown."], "members": [{"member": "HfN(100)", "note": "Hf(CH3)2Cp2* is taken as it lands from the gas, with no full bond from its Hf to the slab. A form with one may be much lower, and may be the one in which it lands on another face. ", "r²SCAN+rVV10": -0.71, "optB88-vdW": -0.55, "RPBE": -0.38}, {"member": "HfSi(210)", "note": "Hf(CH3)2Cp2* is taken as it lands from the gas, with no full bond from its Hf to the slab. A form with one may be much lower, and may be the one in which it lands on another face.", "rev-vdW-DF2": -0.41, "r²SCAN+rVV10": -0.4, "optB88-vdW": -0.26, "RPBE": 0.45}]}, {"quantity": "the barrier, as the rise from the reactants to the highest of them, the top and the products, in eV", "methods_and_checks": ["Plane-wave PAW DFT. rev-vdW-DF2 made the structures and vibrations, from starts that learned potentials proposed, and r²SCAN+rVV10, optB88-vdW and RPBE are single points on those structures. optB88-vdW is close kin to rev-vdW-DF2, so their agreement shows little, and RPBE has no dispersion, so it binds large fragments too weakly. A star marks what is adsorbed. Each fragment is alone in its cell on a clean face, where a film that grows is crowded and rough. Energies are electronic, with no zero-point energy unless they say so. Against 15 barriers of small molecules on Ru, Rh, Ir and NiAl, derived from measurements (three are those of functionals that match molecular beams, one of them RPBE), the mean absolute error was 0.41 eV (46% of the mean size) in rev-vdW-DF2, 0.50 (55%) in r²SCAN+rVV10, 0.35 (39%) in optB88-vdW and 0.16 (18%) in RPBE. On average rev-vdW-DF2 put the 7 from the gas 0.56 eV (77%) too low, the 5 splittings on the surface 0.29 eV (31%) too low and the 3 recombinations 0.28 eV (22%) too high. In rev-vdW-DF2, 29 differences between them of over 0.2 eV (0.87 on average) were 58% off, and 86% had the right sign. So rev-vdW-DF2 missed our pass mark (0.2 eV and 25%, with differences under 50% off and 85% right in sign). RPBE met it. Trends between faces are barely tested. No measured case had a halogen, a precursor or a large ligand, or was on Mo or a silicide. In all 26 whole reactions that were checked against tabulated enthalpies (of metal halides, carbonyls and RuO₄), all four methods put the way from the gaseous precursor to the film too far uphill, by a mean 1.6 to 1.9 eV a molecule (47% to 57% of the mean size). Their spread doesn't show this error, and how it's shared among the steps is unknown."], "members": [{"member": "HfN(100)", "note": "Hf(CH3)2Cp2* is taken as it lands from the gas, with no full bond from its Hf to the slab. A form with one may be much lower, and may be the one in which it lands on another face. ", "rev-vdW-DF2": 1.08, "r²SCAN+rVV10": 1.05, "optB88-vdW": 1.14, "RPBE": 1.36}, {"member": "HfSi(210)", "note": "Hf(CH3)2Cp2* is taken as it lands from the gas, with no full bond from its Hf to the slab. A form with one may be much lower, and may be the one in which it lands on another face.", "rev-vdW-DF2": 0.97, "r²SCAN+rVV10": 1.05, "optB88-vdW": 1.01, "RPBE": 1.21}], "agreement": {"margin": 0.05, "all methods but RPBE": {"on_each_member's_sign": {"agree": 2, "disagree": 0}, "on_each_pair's_order": {"agree": 0, "disagree": 0, "too_close_to_tell": 1}}, "all methods": {"on_each_member's_sign": {"agree": 2, "disagree": 0}, "on_each_pair's_order": {"agree": 0, "disagree": 0, "too_close_to_tell": 1}}, "r²SCAN+rVV10 against rev-vdW-DF2": {"on_each_member's_sign": {"agree": 2, "disagree": 0}, "on_each_pair's_order": {"agree": 0, "disagree": 0, "too_close_to_tell": 1}, "mean_difference": 0.025, "mean_absolute_difference_as_percent_of_the_mean_size": 5.4, "mean_absolute_difference_in_changes_between_members_as_percent_of_their_mean_size": 100.0}, "optB88-vdW against rev-vdW-DF2": {"on_each_member's_sign": {"agree": 2, "disagree": 0}, "on_each_pair's_order": {"agree": 1, "disagree": 0}, "mean_difference": 0.05, "mean_absolute_difference_as_percent_of_the_mean_size": 4.9, "mean_absolute_difference_in_changes_between_members_as_percent_of_their_mean_size": 18.2}, "RPBE against rev-vdW-DF2": {"on_each_member's_sign": {"agree": 2, "disagree": 0}, "on_each_pair's_order": {"agree": 1, "disagree": 0}, "mean_difference": 0.26, "mean_absolute_difference_as_percent_of_the_mean_size": 25.4, "mean_absolute_difference_in_changes_between_members_as_percent_of_their_mean_size": 36.4}}}]}